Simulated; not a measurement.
{"material": "amorphous SiO₂/largely crystalline HfO₂ with an oxide layer of 50% Na and 50% Ti", "family": "dipole layers between amorphous silica and largely crystalline hafnia", "design": {"dopant": "Ti", "codopant": "Na", "share": 50}, "added_cations_1e14_per_cm2": {"Na": 3.63, "Ti": 3.63}, "method": "Learned potentials made this structure. NEP89 quenched the two films, and PET-MAD relaxed them, and then, with every mass set to 25 u, melted the middle of the stack at 5000 K, held it at 3200 K for 4.5 ps, cooled it to 1400 K in 9 ps and then to 100 K, and relaxed it. r²SCAN at 500 eV (PAW, Γ point, dipole correction) then relaxed it for up to 12 steps, towards 0.12 eV/Å. Atoms tagged 0 stayed where the potentials put them, and those tagged 2 moved as one body. The undoped stacks' and crystalline oxides' values were calculated beforehand in the DFT code, with the same PAW files. A threshold shift is the vacuum step of a blank, which is the same stack with a layer of HfO₂, less this stack's.", "check_against_measurements": "This method missed its check: for six elements, differences between mean shifts were 0.32 V off, where 0.25 was allowed and predicting no change gives 0.44. That supports a large change's direction, and not its size. The other quantities are unchecked. No measured shift was compared for Na. Measured with Ti alone, in other stacks: about +0.25 V for 1 nm of its oxide (Maeng et al., Applied Physics Letters 96, 082905, 2010).", "limits": "There is no silicon channel, gate metal or fixed charge, and the layer was put at the interface by hand. The potentials have no explicit long-range electrostatics. PET-MAD's energies favour large dipoles more than r²SCAN's do, so it probably exaggerates differences between layers. The slab's free faces can set its gap. The melt's height is fixed by an assumed volume for each oxide, which the added thickness mostly repeats.", "note": "This is one small glass. Its step scatters from glass to glass by 0.6 to 1.2 V, depending on the layer, so only the mean of many is a prediction. A state's shares are as the DFT code divides it among the atoms, and another division would give other shares.", "zero_of_the_shifts": "The blank only adds HfO₂ to HfO₂, which should shift nothing, yet its vacuum step lies 0.26 ± 0.05 V from that of the stack with no layer, for an unknown cause. So the zero of these shifts is unsure by about that much, and those from the blank were mostly more negative than the measured ones.", "threshold_shift_of_all_cells_V": {"mean": -0.97, "standard_error": 0.075, "cells": 127, "mean_from_the_stack_with_no_layer": -0.704}, "r2SCAN": {"vacuum_step_hafnia_less_silica_eV": -1.238, "slab_gap_eV": 3.229, "highest_filled_state_shares": {"O": 0.93, "Si": 0.05, "Hf": 0.0, "Ti": 0.0, "Na": 0.02}, "lowest_empty_state_shares": {"O": 0.2, "Si": 0.01, "Hf": 0.04, "Ti": 0.75, "Na": 0.0}, "threshold_shift_V": -0.38, "largest_force_left_eV_per_angstrom": 0.582, "dopants": {"Na": {"effective_coordination_number": 4.42, "oxygen_bond_angstrom": 2.416, "share_of_its_oxygens_on_Si": 0.61, "share_of_its_oxygens_on_Hf": 0.5}, "Ti": {"effective_coordination_number": 4.16, "oxygen_bond_angstrom": 1.866, "share_of_its_oxygens_on_Si": 0.11, "share_of_its_oxygens_on_Hf": 0.78}}, "Si_O_Si_bridges": 43, "oxygens_on_one_Si": 10, "O_O_bonds": 0}, "structure_from_the_learned_potentials": {"cell_angstrom": [10.5, 10.5, 29.0], "elements": "O O O O O O Si Si O Si Si O Si Si O O O Si O O O O O Si O Si O O O O O O Si O O Si Si Si O Si O O O O Si O O O Si O O Si Si Si O Si O O O Si O Si O O O Si O O O Si O O O Hf O Hf O O Hf O O O O O Hf Hf O O O O O O Hf O Hf O O O O Hf O O O O O O Hf Hf Hf Hf O O Hf O O O Hf Hf O O O Hf O O O Hf Hf Hf O Hf O O O Hf Hf O O Hf O O O O O Hf O Ti Na O Ti O O O Na O Ti Na Ti O Na O O O", "tags": "010010110101110000001111100001100101110110010101000011100010001111111111211221122212122212112112111122211112121122222122212122222121121112112111111111111111111111", "positions_angstrom": [[6.141, 8.973, 7.623], [2.319, 2.789, 10.787], [9.391, 1.949, 9.383], [10.166, 5.298, 6.577], [0.505, 7.723, 10.297], [6.963, 2.756, 8.735], [8.358, 3.189, 9.473], [2.824, 10.06, 12.748], [1.742, 6.793, 5.805], [4.468, 8.591, 10.737], [8.683, 5.002, 7.183], [8.706, 0.543, 11.459], [4.962, 1.57, 12.452], [1.116, 2.89, 16.328], [5.403, 3.307, 6.777], [3.148, 7.397, 7.981], [1.824, 9.548, 8.306], [3.17, 6.574, 6.577], [3.683, 3.306, 8.755], [4.172, 9.455, 9.372], [6.662, 7.19, 13.53], [10.305, 1.989, 16.422], [8.543, 8.121, 11.712], [3.837, 3.05, 10.317], [4.36, 6.972, 10.515], [0.199, 6.823, 6.327], [8.494, 9.266, 6.899], [4.538, 7.1, 5.848], [6.724, 8.22, 5.327], [4.772, 1.822, 10.825], [8.14, 3.574, 11.022], [7.877, 6.436, 6.961], [0.592, 8.653, 8.893], [1.523, 3.761, 13.049], [10.077, 9.801, 9.376], [9.021, 0.416, 9.877], [10.023, 7.369, 11.653], [6.549, 5.606, 14.11], [7.638, 0.006, 9.137], [7.124, 8.373, 12.5], [6.856, 5.402, 15.676], [3.407, 5.007, 6.828], [8.854, 4.558, 8.756], [9.461, 5.815, 11.413], [5.357, 8.448, 6.266], [4.856, 1.589, 15.14], [4.016, 9.436, 6.608], [3.799, 2.667, 12.969], [8.147, 7.855, 6.117], [7.968, 3.675, 6.497], [6.979, 1.038, 6.79], [7.304, 10.127, 7.61], [2.196, 2.484, 12.376], [5.276, 5.656, 10.255], [7.365, 9.733, 13.34], [4.506, 4.257, 7.744], [0.11, 7.644, 7.729], [5.345, 5.358, 8.657], [6.763, 5.825, 10.874], [3.329, 9.028, 8.056], [9.567, 7.525, 5.349], [6.842, 2.643, 7.125], [6.538, 1.651, 12.711], [8.799, 1.305, 14.017], [3.114, 8.898, 11.62], [7.871, 0.702, 12.857], [4.442, 4.447, 10.936], [4.342, 0.145, 12.886], [5.925, 8.762, 11.417], [8.033, 5.083, 11.607], [0.461, 7.485, 12.931], [1.868, 0.882, 12.472], [10.411, 3.735, 23.671], [3.247, 9.227, 18.121], [10.5, 0.134, 19.984], [10.41, 10.426, 22.145], [5.16, 9.307, 21.858], [3.617, 4.591, 16.265], [5.265, 6.851, 19.518], [5.159, 6.585, 21.659], [5.16, 4.056, 21.849], [6.908, 3.736, 23.668], [5.323, 8.338, 17.976], [8.66, 9.311, 21.853], [4.913, 1.434, 19.522], [6.91, 5.174, 22.139], [10.412, 6.542, 23.611], [10.408, 1.292, 23.622], [7.604, 3.08, 19.026], [1.659, 9.306, 21.854], [3.394, 0.124, 20.001], [3.372, 2.708, 19.747], [1.659, 7.833, 23.242], [8.764, 5.5, 17.784], [3.253, 4.3, 14.413], [8.661, 4.06, 21.856], [10.06, 9.787, 16.327], [3.45, 7.898, 19.627], [6.941, 5.48, 20.01], [7.084, 9.428, 18.377], [5.168, 1.334, 21.661], [8.66, 6.588, 21.656], [3.407, 8.982, 23.673], [6.744, 0.304, 19.867], [6.937, 10.376, 16.471], [0.289, 7.048, 15.907], [6.987, 4.255, 17.504], [1.66, 2.586, 23.247], [8.538, 6.644, 19.551], [5.159, 7.835, 23.245], [8.892, 8.368, 18.418], [5.058, 5.056, 13.809], [10.412, 5.172, 22.139], [3.41, 6.539, 23.614], [1.664, 6.583, 21.656], [10.408, 8.983, 23.669], [3.41, 10.42, 22.144], [1.621, 1.552, 19.474], [6.909, 6.542, 23.614], [6.91, 8.984, 23.671], [8.661, 1.34, 21.662], [3.53, 4.189, 18.213], [1.662, 4.053, 21.852], [1.702, 5.545, 17.968], [3.411, 3.733, 23.67], [3.411, 5.172, 22.14], [8.659, 7.838, 23.241], [5.161, 2.588, 23.244], [3.412, 1.291, 23.614], [8.875, 1.774, 19.645], [1.656, 1.333, 21.664], [6.929, 7.986, 19.87], [2.234, 9.361, 14.043], [6.91, 10.426, 22.146], [8.762, 0.846, 16.009], [0.038, 2.75, 19.652], [1.928, 2.872, 17.747], [8.66, 2.588, 23.248], [2.594, 6.276, 14.278], [1.115, 8.275, 18.574], [6.914, 1.293, 23.622], [7.362, 2.544, 16.36], [5.214, 2.853, 17.909], [1.753, 6.699, 19.606], [5.302, 5.454, 18.048], [1.712, 7.707, 14.861], [2.295, 6.499, 11.856], [3.44, 5.403, 19.955], [10.41, 9.652, 18.074], [10.387, 5.912, 20.017], [4.619, 0.358, 17.79], [7.724, 4.87, 13.192], [2.784, 0.47, 15.595], [0.407, 4.345, 15.94], [0.075, 5.72, 17.035], [9.759, 3.647, 13.914], [5.754, 1.436, 16.523], [2.818, 8.311, 16.351], [4.714, 6.772, 16.153], [8.772, 0.443, 18.145], [2.174, 2.568, 15.182], [1.682, 0.162, 17.928]]}, "structure_after_r2SCAN": {"cell_angstrom": [10.5, 10.5, 29.0], "elements": "O O O O O O Si Si O Si Si O Si Si O O O Si O O O O O Si O Si O O O O O O Si O O Si Si Si O Si O O O O Si O O O Si O O Si Si Si O Si O O O Si O Si O O O Si O O O Si O O O Hf O Hf O O Hf O O O O O Hf Hf O O O O O O Hf O Hf O O O O Hf O O O O O O Hf Hf Hf Hf O O Hf O O O Hf Hf O O O Hf O O O Hf Hf Hf O Hf O O O Hf Hf O O Hf O O O O O Hf O Ti Na O Ti O O O Na O Ti Na Ti O Na O O O", "tags": "010010110101110000001111100001100101110110010101000011100010001111111111211221122212122212112112111122211112121122222122212122222121121112112111111111111111111111", "positions_angstrom": [[6.141, 8.973, 7.623], [2.467, 2.814, 10.99], [9.391, 1.949, 9.383], [10.166, 5.298, 6.577], [0.614, 7.763, 10.267], [6.963, 2.756, 8.735], [8.356, 3.188, 9.47], [3.1, 10.298, 12.908], [1.742, 6.793, 5.805], [4.527, 8.686, 10.772], [8.683, 5.002, 7.183], [8.866, 0.574, 11.472], [5.25, 1.748, 12.454], [1.787, 3.369, 16.447], [5.403, 3.307, 6.777], [3.148, 7.397, 7.981], [1.824, 9.548, 8.306], [3.17, 6.574, 6.577], [3.683, 3.306, 8.755], [4.172, 9.455, 9.372], [6.882, 7.374, 13.558], [10.964, 2.501, 16.46], [8.574, 8.175, 11.538], [3.905, 3.104, 10.334], [4.371, 7.068, 10.559], [0.199, 6.823, 6.327], [8.494, 9.266, 6.899], [4.538, 7.1, 5.848], [6.724, 8.22, 5.327], [4.944, 1.94, 10.833], [8.064, 3.596, 10.997], [7.877, 6.436, 6.961], [0.592, 8.653, 8.893], [2.018, 4.149, 13.205], [10.077, 9.801, 9.376], [9.036, 0.418, 9.876], [10.006, 7.324, 11.475], [6.982, 5.805, 14.106], [7.638, 0.006, 9.137], [7.259, 8.503, 12.436], [7.4, 5.688, 15.662], [3.407, 5.007, 6.828], [8.854, 4.558, 8.756], [9.433, 5.85, 10.973], [5.357, 8.448, 6.266], [5.503, 1.752, 15.268], [4.016, 9.436, 6.608], [4.188, 2.871, 13.061], [8.147, 7.855, 6.117], [7.968, 3.675, 6.497], [6.979, 1.038, 6.79], [7.304, 10.127, 7.61], [2.548, 2.754, 12.625], [5.261, 5.732, 10.25], [7.513, 9.836, 13.302], [4.506, 4.257, 7.744], [0.11, 7.644, 7.729], [5.345, 5.358, 8.657], [6.737, 5.884, 10.887], [3.329, 9.028, 8.056], [9.567, 7.525, 5.349], [6.842, 2.643, 7.125], [6.824, 1.797, 12.706], [9.085, 1.304, 14.067], [3.258, 9.148, 11.736], [8.107, 0.79, 12.903], [4.434, 4.534, 10.926], [4.628, 0.342, 12.979], [5.997, 8.852, 11.414], [8.077, 5.141, 11.477], [0.285, 7.212, 12.827], [2.16, 1.159, 12.884], [11.201, 4.325, 23.79], [4.122, 9.872, 18.465], [11.253, 0.715, 20.103], [11.2, 11.016, 22.264], [5.95, 9.898, 21.977], [4.261, 5.136, 16.321], [6.038, 7.347, 19.645], [5.949, 7.176, 21.778], [5.95, 4.646, 21.968], [7.698, 4.326, 23.787], [6.105, 8.837, 18.152], [9.45, 9.901, 21.972], [5.854, 2.151, 19.638], [7.7, 5.764, 22.258], [11.202, 7.132, 23.73], [11.198, 1.882, 23.741], [7.931, 3.347, 19.248], [2.449, 9.896, 21.973], [4.237, 0.733, 20.137], [4.184, 3.271, 19.803], [2.449, 8.424, 23.361], [9.409, 5.874, 17.938], [3.749, 4.734, 14.519], [9.451, 4.651, 21.975], [10.904, 10.295, 16.471], [4.259, 8.469, 19.856], [7.702, 5.993, 20.154], [7.86, 9.944, 18.549], [5.957, 1.925, 21.78], [9.45, 7.178, 21.775], [4.197, 9.572, 23.792], [7.59, 0.781, 20.073], [7.722, 10.782, 16.588], [0.98, 7.537, 16.259], [7.645, 4.659, 17.565], [2.45, 3.177, 23.366], [9.286, 7.151, 19.674], [5.949, 8.425, 23.364], [9.684, 8.868, 18.555], [5.544, 5.152, 13.802], [11.202, 5.762, 22.258], [4.2, 7.129, 23.733], [2.454, 7.173, 21.775], [11.198, 9.573, 23.788], [4.2, 11.01, 22.263], [2.376, 2.152, 19.596], [7.699, 7.132, 23.732], [7.7, 9.574, 23.79], [9.451, 1.93, 21.78], [4.248, 4.743, 18.261], [2.452, 4.644, 21.971], [2.482, 6.102, 18.097], [4.201, 4.323, 23.788], [4.201, 5.762, 22.258], [9.449, 8.428, 23.36], [5.951, 3.178, 23.362], [4.202, 1.881, 23.733], [9.556, 2.271, 19.744], [2.446, 1.924, 21.783], [7.712, 8.486, 20.0], [2.616, 9.55, 14.244], [7.7, 11.016, 22.265], [9.497, 1.251, 16.052], [0.697, 3.289, 19.678], [2.597, 3.434, 17.868], [9.45, 3.178, 23.367], [3.128, 6.738, 14.457], [1.937, 8.871, 18.767], [7.704, 1.883, 23.74], [8.109, 2.96, 16.46], [5.86, 3.388, 17.805], [2.556, 7.269, 19.738], [6.07, 5.955, 18.145], [2.565, 8.135, 15.441], [2.35, 6.869, 12.102], [4.229, 5.969, 20.052], [11.193, 10.194, 18.23], [11.173, 6.468, 20.056], [5.618, 0.858, 18.08], [8.112, 5.134, 13.118], [3.44, 0.866, 15.614], [1.176, 4.878, 16.074], [0.789, 6.135, 17.3], [10.5, 5.208, 13.872], [6.501, 1.828, 16.593], [3.732, 8.81, 16.641], [5.699, 7.368, 16.273], [9.52, 0.94, 18.238], [2.868, 2.987, 15.339], [2.506, 0.741, 18.092]]}, "run_times": ["melt and quench of 2 cells with the learned potential PET-MAD, 64 runs (162 atoms): 1,758 to 5,861 s each on 4 vCPUs (AMD EPYC, Intel Xeon).", "r²SCAN relaxation, 127 runs (162 atoms): 90 to 885 s each on 16 vCPUs (AMD EPYC, Intel Xeon).", "HSE06 single point, 4 runs (162 atoms): 445 to 780 s each on 16 vCPUs (AMD EPYC, Intel Xeon)."]}